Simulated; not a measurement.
{"formula": "Li2Pb3HfS6", "space_group": "C2/m", "property": "refractive index and optical absorption", "method": {"name": "r²SCAN with spin–orbit coupling, by independent particles, with the shift that would give HSE06's gap without the coupling, and without excitons, local fields or phonons", "program": "dft", "known_error": "In our tests it missed 15 measured gaps of compounds of Tl, Pb or Bi by 0.4 eV on average, mostly too low, and eight refractive indices were 4% too high."}, "notes": ["Each transition is smeared by 0.1 eV, which limits how well an onset is placed.", "The remaining notes are on the crystal's structure and ground state.", "Without spin–orbit coupling, the gap in r²SCAN of a compound of Pb, Bi or Po can be far wider than the real one, as it is in PbTe and Bi₂Te₃.", "With spin–orbit coupling a gap in r²SCAN is usually too narrow, so it needn't be nearer the real one than the gap without."], "caution": "Some of these results are doubtful; see the notes after them.", "structure": {"cell": {"a": 6.865, "b": 11.946, "c": 6.944, "beta": 107.63}, "sites": [["Li", "4g", 0, 0.1844, 0], ["Pb", "2c", 0, 0, 0.5], ["Pb", "4h", 0, 0.3328, 0.5], ["Hf", "2b", 0, 0.5, 0], ["S", "4i", 0.2724, 0, 0.2371], ["S", "8j", 0.2306, 0.3465, 0.2079]], "relaxed_in": "r²SCAN", "starting_structure": "a calculated one from the Alexandria database"}, "values": {"refractive_index_at_long_wavelengths": 2.97, "electronic_permittivity": 8.82, "refractive_index_at_589_nm": 3.44, "refractive_index_at_589_nm_by_polarisation": {"along b": 3.28, "along a": 3.29, "perpendicular to the ab plane": 3.73}, "birefringence_at_long_wavelengths": 0.266, "birefringence_at_589_nm": 0.442, "abbe_number": null, "onset_of_direct_absorption_at_1_per_μm_eV": 2.11, "onset_above_band_gap_eV": 0.51, "onset_of_direct_absorption_at_10_per_μm_eV": 2.66, "direct_absorption_at_589_nm_per_μm": 0.96, "efficiency_of_an_ideal_solar_cell_0.5_μm_thick_by_direct_absorption_percent": 16.4}, "ground_state": {"method": "r²SCAN", "program": "dft", "energy_above_hull_meV_per_atom": 60, "magnetic_order": "none"}, "notes_on_the_results": {"notes": ["Every transition is moved up by 0.28 eV, which without the coupling would make the least direct gap 2.22 eV, as in HSE06. The coupling narrows r²SCAN's least direct gap by 0.45 eV, to 1.49 eV, which the shift makes 1.78 eV. It narrows r²SCAN's band gap by 0.30 eV, and the same change turns the 1.90 eV in HSE06 into 1.60 eV.", "Direct absorption that is under 1 per μm, but can still matter in a thick piece, begins at the least direct gap of 1.78 eV.", "The polarisations' onsets lie close together: their spread, from where one reaches 1 per μm to where all do, is 0.07 eV.", "Up to 9 eV, the mean ε₂, smoothed by 0.1 eV, has peaks of 13 at 3.7 eV and 13 at 5.2 eV.", "Light of 589 nm lies above the direct gap, so the index there is the real part of a complex one, which we haven't tested and which can change fast with the wavelength. The mean index rises by 0.5247 from 656 to 486 nm, for an Abbe number of 4.7, which doesn't count, since the crystal absorbs at or near those wavelengths.", "Sunlight (AM1.5G) offers 25.4 mA/cm² above the band gap of 1.60 eV, of which a film 500 nm thick on a mirror, with no reflection at its front, absorbs 13.8 by direct transitions. With only the radiative loss of a perfect absorber with that gap, a film's efficiency would be 16.4%.", "Without the coupling, by the same functional and shift, absorption would reach 1 per μm at 2.50 eV, which is 0.60 eV above its band gap of 1.90 eV; the spread between polarisations would be 0.19 eV; the index at 589 nm would be 3.21; a film's efficiency would be 9.6%."]}, "run_times": {"this_property": ["r²SCAN single point (12 atoms, 36 k-points): 13 s on 4 vCPUs (Intel Xeon).", "HSE06 single point with band energies (12 atoms, 36 k-points, bands at 4 k-points): 16 s on 16 vCPUs (Intel Xeon).", "r²SCAN+SOC single point with band energies (12 atoms, 36 k-points, with a search for the band edges over many further k-points): 21 s on 16 vCPUs (Intel Xeon).", "r²SCAN+SOC single point with independent-particle optics (12 atoms, 45 k-points, 1,215-point k-mesh for the optics, 222 bands): 7.7 min on 16 vCPUs (Intel Xeon).", "r²SCAN single point with independent-particle optics (12 atoms, 45 k-points, 1,215-point k-mesh for the optics, 111 bands): 71 s on 16 vCPUs (Intel Xeon).", "r²SCAN single point with independent-particle optics (12 atoms, 4×4×4 k-mesh, 111 bands, k·p interpolation between the k-points): 64 s on 4 vCPUs (Intel Xeon).", "Together these used 2.6 vCPU-hours."]}}